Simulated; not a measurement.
{"formula": "SnGeS2", "space_group": "Pmn2_1", "property": "dielectric response", "method": {"name": "r²SCAN perturbation theory for the field, and r²SCAN+rVV10 finite displacements for the vibrations, at 0 K", "program": "dft", "known_error": "In our tests against measurements, in r²SCAN, electronic permittivities of main-group and closed-shell compounds were typically 4% too high (65 crystals), and static ones from 20 to 40 were 16% off (20, mostly measured at room temperature)."}, "notes": ["In our tests on crystals that have gaps under 1.5 eV and no Pb or Bi, the electronic permittivity was up to 40% off.", "The indices and the reflectance, at normal incidence, hold well below the gap and above the vibrations, and the polarisability is by Clausius and Mossotti's relation. A single permittivity is a mean over directions, and the single index and the reflectance follow from the mean electronic permittivity. The principal indices are listed lowest first, and the birefringence is their spread.", "Tensors have x along a and y in the plane of a and b, and a Born tensor is that of the atom at its site's listed position, with a row for each direction of the field. An element's sites are numbered in the structure's order.", "The listed frequencies are harmonic, at Γ and transverse, with each degenerate set given once. Stability away from Γ wasn't calculated.", "The static permittivity is for a cell that keeps its shape, so it leaves out any part from a piezoelectric strain.", "The values leave out spin–orbit coupling."], "caution": "Some of these results are doubtful; see the notes after them.", "structure": {"cell": {"a": 3.787, "b": 10.806, "c": 4.441}, "sites": [["Sn", "2a", 0, 0.1382, 0], ["Ge", "2a", 0, 0.6217, 0.242], ["S", "2a", 0, 0.4054, 0.3924], ["S", "2a", 0, 0.8975, 0.8962]], "relaxed_in": "r²SCAN+rVV10", "starting_structure": "a calculated one from the Open Quantum Materials Database"}, "values": {"static_permittivity": 24.1, "electronic_permittivity": 12.0, "ionic_permittivity": 12.2, "refractive_index": 3.46, "principal_refractive_indices": [3.332, 3.48, 3.561], "birefringence": 0.229, "reflectance_below_the_gap": 0.304, "electronic_polarisability_Å3_per_formula_unit": 17.0, "static_permittivity_tensor": [[27.8, 0, 0], [0, 23.5, 0], [0, 0, 21.0]], "electronic_permittivity_tensor": [[12.7, 0, 0], [0, 12.1, 0], [0, 0, 11.1]], "born_charges_e": [{"site": "Sn", "mean": 3.43, "tensor": [[3.48, 0, 0], [0, 3.31, -0.25], [0, 0.64, 3.49]]}, {"site": "Ge", "mean": 2.94, "tensor": [[3.38, 0, 0], [0, 3.28, -0.05], [0, -0.87, 2.15]]}, {"site": "S1", "mean": -2.95, "tensor": [[-3.38, 0, 0], [0, -3.2, 0.83], [0, 0.76, -2.27]]}, {"site": "S2", "mean": -3.41, "tensor": [[-3.47, 0, 0], [0, -3.39, -0.74], [0, -0.88, -3.36]]}], "infrared_active_frequencies_cm-1": [47, 52, 62, 82, 94, 118, 125, 188, 200, 206, 212, 230, 234, 252, 271, 271, 319], "permittivity_that_each_adds": [0.09, 0.0, 0.03, 0.11, 0.53, 0.44, 0.18, 4.72, 0.32, 0.68, 3.04, 0.25, 0.92, 0.32, 0.4, 0.01, 0.11], "other_optical_frequencies_cm-1": [66, 90, 218, 228], "highest_polar_longitudinal_frequency_cm-1": 331}, "ground_state": {"method": "r²SCAN+rVV10", "program": "dft", "energy_above_hull_meV_per_atom": 24, "magnetic_order": "none"}, "notes_on_the_results": {"notes": ["Light that passes straight through the layers has indices of 3.332 and 3.561, which differ by 0.229. The least direct gap is only 1.47 eV in r²SCAN+rVV10, whose gaps are usually too narrow, so the electronic permittivity and the figures that grow with it may be too large. In our tests r²SCAN's ε∞ was 7% above measurement in GaAs, but 29% in Cu₂O, whose band edge has d states.", "For a field straight across the layers the static permittivity is 23.5. Of the 12.2 that the ions add to the mean permittivity, 4.72 comes from the vibration at 188 cm⁻¹ (kinetic energy 76% S and 15% Sn) and 3.04 from that at 212 cm⁻¹ (77% S and 16% Sn). The lowest vibration that adds 0.1 or more is at 82 cm⁻¹ (85% Sn and 11% S), and adds 0.11. The polar vibrations' mean frequency, weighted by what each adds and taken over inverse squares, is 177 cm⁻¹. That leaves out those under 62 cm⁻¹, which together add only 0.09.", "The lowest optical vibration's kinetic energy is 43% Ge, 36% Sn and 21% S, and the highest one's 76% S and 20% Ge.", "The remaining notes are on the crystal's structure and ground state.", "At its size, the gap in r²SCAN+rVV10 is typically 20 to 40% too narrow, by our tests, and can be under half the real one."]}, "run_times": {"this_property": ["r²SCAN+rVV10 finite-difference Γ-point phonons with their ground state (8 atoms, 120 k-points): 1.7 min on 16 vCPUs (Intel Xeon).", "r²SCAN DFPT permittivity and Born charges with their ground state (8 atoms, 120 k-points, 576-point k-mesh for the density and further k-points of its own for the field's response): 74 s on 16 vCPUs (Intel Xeon).", "Together these used 47 vCPU-minutes."]}}